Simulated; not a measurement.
{"formula": "Cs5TaS4Br2", "space_group": "Amm2", "property": "band gap", "method": {"name": "HSE06, without phonons or spin–orbit coupling, but for the values that name the coupling", "program": "dft", "known_error": "We have no test on such crystals, and in our tests on other compounds of early transition metals HSE06 was usually wider than the measured gap, mostly an edge of absorption, by 0.4 to 1.0 eV."}, "notes": ["The change that spin–orbit coupling makes to the gap is from HSE06 made self-consistent with it.", "Coordinates of k are in the reciprocal axes of the conventional cell."], "values": {"band_gap_eV": 3.99, "gap_type": "indirect", "valence_top_at": "zone-boundary point k = (0, 0.5, 0.5)", "conduction_bottom_at": "zone-boundary point k = (0.5, 1, 0)", "least_direct_gap_eV": 4.06, "least_direct_gap_at": "zone-boundary point k = (0.5, 1, 0)", "band_gap_with_spin_orbit_eV": 3.97, "least_direct_gap_with_spin_orbit_eV": 4.05}, "structure": {"cell": {"a": 10.5, "b": 11.51, "c": 8.182}, "sites": [["Cs", "2a", 0, 0, 0], ["Cs", "8f", 0.2701, 0.1863, 0.4577], ["Ta", "2b", 0.5, 0, 0.9363], ["S", "4c", 0.3214, 0, 0.0956], ["S", "4e", 0.5, 0.1579, 0.7692], ["Br", "4d", 0, 0.2271, 0.7131]], "relaxed_in": "r²SCAN+rVV10", "starting_structure": "a calculated one from the Alexandria database"}, "ground_state": {"method": "r²SCAN+rVV10", "program": "dft", "energy_above_hull_meV_per_atom": 76, "band_gap_eV": 3.35, "band_gap_with_spin_orbit_eV": 3.33, "magnetic_order": "none"}, "run_times": {"this_property": ["HSE06 single point with band energies, 2 runs (12 atoms): 11 s (8 k-points, bands at 1 k-point) and 20 s (16 k-points, bands at 3 k-points) on 16 vCPUs (Intel Xeon).", "HSE06+SOC single point with band energies (12 atoms, 8 k-points, bands at 1 k-point): 54 s on 16 vCPUs (Intel Xeon).", "Together these used 23 vCPU-minutes."]}}